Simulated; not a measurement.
{"formula": "Y3IrO7", "space_group": "Cmcm", "property": "effective masses", "method": {"name": "r²SCAN without spin–orbit coupling or phonons, as the bare bands' conductivity masses, averaged over each edge's carriers at 300 K", "program": "The DFT code and BoltzTraP2 26.3.1", "known_error": "We have no test on magnets or on bands as narrow as its electrons' and holes', whose masses depend strongly on the functional, and whose real carriers often hop as small polarons."}, "notes": ["A carrier's mass is the harmonic mean over directions.", "The distance to the next band is the least at one k-point, among the states within 0.1 eV of the edge.", "The masses are averaged over magnetic domains.", "Spin–orbit coupling on its heavy atoms can change the masses markedly.", "The moments are held in their order, which a real crystal may have lost at 300 K. Another order, even of nearly the same energy, can halve or double a heavy mass.", "The remaining notes are on the crystal's structure and ground state.", "The magnetic orders were compared without spin–orbit coupling, which is strong on Ir, and can change which is lowest.", "r²SCAN can choose the wrong magnetic order, or give one to a crystal that really has none."], "caution": "Some of these results are doubtful; see the notes after them.", "values": {"electron_mass_mₑ": 4.1, "electron_masses_by_direction_mₑ": {"along c": 1.8, "along b": 9.0, "along a": 13}, "electron_density_of_states_mass_mₑ": 6.7, "effective_density_of_conduction_states_at_300_K_per_cm3": 4.3e+20, "distance_to_the_next_conduction_band_of_its_spin_eV": 0.0, "hole_mass_mₑ": 3.8, "hole_masses_by_direction_mₑ": {"along c": 2.6, "along b": 3.8, "along a": 7.5}, "hole_density_of_states_mass_mₑ": 7.8, "effective_density_of_valence_states_at_300_K_per_cm3": 5.5e+20, "distance_to_the_next_valence_band_of_its_spin_eV": 0.0}, "structure": {"cell": {"a": 7.414, "b": 10.44, "c": 7.356}, "sites": [["Y", "4a", 0, 0, 0], ["Y", "8g", 0.2339, 0.2663, 0.25], ["Ir", "4b", 0, 0.5, 0], ["O", "4c", 0, 0.1365, 0.25], ["O", "4c", 0, 0.4286, 0.25], ["O", "4c", 0, 0.8685, 0.25], ["O", "16h", 0.1974, 0.3771, 0.5275]], "relaxed_in": "r²SCAN", "starting_structure": "a calculated one from the Alexandria database"}, "ground_state": {"method": "r²SCAN", "program": "dft", "energy_above_hull_meV_per_atom": 0, "magnetic_order": "antiferromagnetic"}, "notes_on_the_results": {"notes": ["Two bands of one spin meet at the conduction bottom.", "The gap of these bands, 0.48 eV, is well under HSE06's, 1.67, but HSE06 can overstate the gaps of such compounds, so either may be the nearer.", "The real crystal may be a metal, without these band edges.", "The magnetic cell is twice as large as the crystal's primitive cell. That folds the bands, so the next band can be the same one, brought from another wavevector.", "The remaining notes are on the crystal's structure and ground state.", "The crystal's relaxation began in space group C222_1 with 22 atoms in the primitive cell, and ended within 0.03 Å of the higher symmetry of space group Cmcm.", "Learned potentials relaxed some other structures of this formula and put them higher, and DFT didn't calculate them, so one may still be lower.", "In its magnetic order, a distortion strains the crystal by up to 0.6% and shifts atoms by up to 0.04 Å, which is averaged out in the structure that is given.", "Without a U, the gap in r²SCAN of a compound with moments on an open d shell can be several times too narrow.", "By the formula's charges, its Ir has four 5d electrons, and in an octahedron spin–orbit coupling usually leaves such an ion with no moment (J = 0). So the real crystal may well have no moments on Ir, and no order of them. In our tests K₂OsBr₆ and Ba₂YIrO₆ kept their moments even with the coupling, though both are really non-magnetic (Warzanowski et al., doi:10.1103/PhysRevB.108.125120, 2023; and Hammerath et al., arXiv:1707.06027, 2017)."]}, "run_times": {"this_property": ["r²SCAN single point with band energies, 9 runs (44 atoms, 75 k-points, spin-polarised): from 44 s (bands at 2 k-points) to 2.5 min (bands at 260 k-points) on 16 vCPUs (AMD EPYC), summing to 17 min.", "BoltzTraP2, band interpolation and Boltzmann transport (44 atoms, 16 bands, 589 irreducible k-points): 34 s on 4 vCPUs (Intel Xeon).", "Together these used 4.5 vCPU-hours."]}}